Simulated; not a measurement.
{"formula": "Ba2P2O7", "space_group": "Pnma", "property": "orbital make-up of the electronic states", "method": {"name": "r²SCAN, with Löwdin's projections of the states", "program": "our DFT code", "known_error": "In our tests on 61 crystals, our DFT code and VASP agreed within 0.05 eV on a centre and 1 point on a share nine times in ten, but another choice of orbitals often changes a share by 10 to 60% of itself, and typically moves a centre by 0.1 eV, or by 0.3 for an early metal's d and 0.7 for a metal's p."}, "notes": ["Our DFT code projects the states on free atoms' orbitals, made orthogonal by Löwdin's method, and our own script averages over energy, so counts and shares are approximate.", "A shell's centre is the mean energy of the middle 80% of its filled states, over all its element's atoms, and its marks are the means around their 10% and 90% points. Its count includes its share of the bonds, so a formally empty shell has one too.", "What a shell has below the lowest energy that is counted, as in the 2s bands of N, O and F, is left out, so its count can be short.", "Energies are from the valence-band top, and states are counted down to −12 eV, or −17 for Ba 5p. A shell may have gaps between its marks, so its centre is a mean and needn't be a level. Weight in a distant band can pull a mark far out, and the centre too.", "The shares of the highest filled and the lowest empty state are means over any states that are degenerate with them. Those within 0.3 eV can differ, since a flatter band nearby can outweigh that state.", "The empty d shell of Ba is projected on for the shares, and not for the counts.", "The d shell of Ba is wide enough to take in part of the neighbours' states, so its weight in the filled states can be too high.", "These states are calculated without spin–orbit coupling, which would split Ba 5p.", "The remaining notes are on the crystal's structure and ground state.", "The gap in r²SCAN is typically 20 to 30% too narrow, by our tests."], "caution": "Some of these results are doubtful; see the notes after them.", "values": {"filled_shells": {"Ba 5p": {"electrons_per_atom": 5.9, "centre_eV": -9.99, "lower_mark_eV": -10.3, "upper_mark_eV": -8.5}, "P 3p": {"electrons_per_atom": 1.1, "centre_eV": -4.83, "lower_mark_eV": -8.9, "upper_mark_eV": -2.4}, "O 2p": {"electrons_per_atom": 5.1, "centre_eV": -2.37, "lower_mark_eV": -6.1, "upper_mark_eV": -0.4}}, "shares_within_0.3_eV_of_the_valence_band_top_percent": {"O 2p": 96, "Ba 5d": 2, "the rest": 2}, "shares_within_0.3_eV_of_the_conduction_band_bottom_percent": {"Ba 5d": 23, "O 2p": 2, "the rest": 74}, "shares_of_the_highest_filled_state_percent": {"O 2p": 98, "Ba 5d": 1, "the rest": 1}, "shares_of_the_lowest_empty_state_percent": {"Ba 5d": 16, "O 2p": 1, "the rest": 82}}, "structure": {"cell": {"a": 9.314, "b": 5.622, "c": 13.87}, "sites": [["Ba", "4c", 0.1389, 0.25, 0.0826], ["Ba", "4c", 0.1582, 0.25, 0.7545], ["P", "4c", 0.0472, 0.25, 0.3147], ["P", "4c", 0.2814, 0.25, 0.4569], ["O", "4c", 0.1173, 0.25, 0.4213], ["O", "4c", 0.2736, 0.25, 0.5666], ["O", "4c", 0.3865, 0.25, 0.1687], ["O", "8d", 0.0963, 0.0258, 0.2623], ["O", "8d", 0.1443, 0.5266, 0.919]], "relaxed_in": "r²SCAN", "starting_structure": "a measured one from the Crystallography Open Database"}, "ground_state": {"method": "r²SCAN", "program": "our DFT code", "energy_above_hull_meV_per_atom": 0, "magnetic_order": "none"}, "notes_on_the_results": {"notes": ["The highest energy at which Ba 5p holds most of the states is −9.73 eV, and the next band begins 0.40 eV above that.", "The rest of the states lies in shells that aren't named, such as most elements' outer s, or in no orbital, as between the atoms. At the conduction-band bottom it is so large that the named shells are a poor description. Most metals' empty p shells aren't projected on, so their neighbours' counts and shares take in part of that weight.", "The remaining notes are on the crystal's structure and ground state.", "Learned potentials relaxed some other structures of this formula and put them higher, and DFT didn't calculate them, so one may still be lower."]}, "run_times": {"this_property": ["Our DFT code, r²SCAN single point with density of states, 2 runs (44 atoms, 45 k-points, 240-point k-mesh for the density of states): 89 s to 1.7 min each on 16 vCPUs (AMD EPYC).", "Of these, the runs added for the analysis of the shells (methods run: r²SCAN) used 24 vCPU-minutes.", "Of these, the runs added for the analysis of the band edges (methods run: r²SCAN) used 27 vCPU-minutes.", "A calculation may also rest on runs that weren't added for it."]}}